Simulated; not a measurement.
{"formula": "RbLi2CeBr6", "space_group": "R-3", "property": "relaxed structure and formation energy", "method": {"name": "r²SCAN+U (U = 1 eV on Ce)", "program": "dft", "known_error": "On oxides and halides of Ce and uranium in our tests, it missed measured formation enthalpies by 0.04 eV per atom on average."}, "notes": ["A learned potential took the relaxation's first steps, and DFT finished it. No distortion of lower symmetry was looked for, except any that an order of spins or orbitals brings, so the crystal may be unstable against one.", "The hull is built from a list of measured and predicted phases of these elements, in the same method. Most of those were relaxed by a learned potential and then loosely by DFT, which in a few left the potential's cell as it was.", "The energies of the metals with a U, and of O₂, F₂ and Cl₂, each have a shift that is fitted to measured formation enthalpies.", "The formation energy is relative to bcc Rb, bcc Li, Ce's fitted energy and solid Br₂.", "Our list of phases has no other structure of this formula, so none was compared.", "The electrons with a U may settle in several states, and this is the lowest that a search found in this cell. The moment on Ce is the spin alone, without the orbital moment, which opposes the spin and is usually larger.", "In our tests on UO₂, CeO₂ and CeF₃, the gap in r²SCAN+U was about 1 to 3 eV too narrow (against the measured gaps in Chen and Kaltsoyannis, J. Phys. Chem. C 126, 11426, 2022; Lukens et al., Chemical Science, 2023; and Itoh et al., Journal of Luminescence, 2009).", "r²SCAN+U can choose the wrong magnetic order, or give one to a crystal that really has none."], "caution": "Some of these results are doubtful; see the notes after them.", "values": {"formation_energy_eV_per_atom": -1.985, "energy_above_hull_meV_per_atom": 31, "band_gap_eV": 2.14, "gap_is_direct": true, "least_direct_gap_eV": 2.14, "density_g_per_cm3": 3.31, "volume_Å3_per_atom": 36.08, "magnetic_order": "ferromagnetic", "kind_of_order_is_decided_in_this_method": false, "net_moment_μB_per_formula_unit": 1.0, "dimensions_of_bonding": 3, "is_polar": false, "nearest_neighbours_Å": {"Li–Br": 2.74, "Ce–Br": 2.92, "Rb–Br": 3.46}, "neighbours": {"Rb": "6 Br at 3.46 Å", "Li": "6 Br (3 at 2.74 and 3 at 2.86 Å) [LiBr₆ octahedron, angles 86 to 94°]", "Ce": "6 Br at 2.92 Å [CeBr₆ octahedron, angles 86 to 94°]", "Br": "2 Li at 2.74 and 2.86 Å, 1 Ce at 2.92 Å and 1 Rb at 3.46 Å"}, "lowest_mixture_of_other_formulas": [{"formula": "LiBr", "space_group": "P6_3mc", "share_of_atoms": 0.4, "formation_energy_eV_per_atom": -1.743, "structure_is_from": "the Materials Project"}, {"formula": "Rb2CeBr5", "space_group": "Pnma", "share_of_atoms": 0.4, "formation_energy_eV_per_atom": -2.176, "structure_is_from": "the Materials Project"}, {"formula": "CeBr3", "space_group": "P6_3/m", "share_of_atoms": 0.2, "formation_energy_eV_per_atom": -2.246, "structure_is_from": "the Materials Project"}], "energy_above_that_mixture_meV_per_atom": 31}, "structure": {"cell": {"a": 7.091, "c": 24.856}, "sites": [["Rb", "3a", 0, 0, 0], ["Li", "6c", 0, 0, 0.1707], ["Ce", "3b", 0, 0, 0.5], ["Br", "18f", 0.0003, 0.3472, 0.4369]], "relaxed_in": "r²SCAN+U (U = 1 eV on Ce)", "before_relaxation": {"source": "a calculated one from the Alexandria database", "space_group": "R-3", "cell": {"a": 7.138, "c": 24.991}, "sites": [["Rb", "3a", 0, 0, 0], ["Li", "6c", 0, 0, 0.171], ["Ce", "3b", 0, 0, 0.5], ["Br", "18f", 0.0004, 0.3456, 0.4372]]}}, "notes_on_the_results": {"notes": ["Through its 6 Br, Li shares edges with 3 Li and 3 Ce. Through its 6 Br, Ce shares edges with 6 Li. That count leaves out Rb.", "The LiBr in the mixture lies 7 meV per atom below its usual form, which is in space group Fm-3m (COD 9008664).", "The magnetic order is undecided, since the lowest states are too close to rank with confidence. The spins lie 7.1 Å or more apart and hardly couple, so they would be paramagnetic at all but the lowest temperatures.", "Occupations of the f shells' natural orbitals, out of 1 for each spin, with U = 1 eV on Ce: Ce, majority 1.00, 0.04, 0.03 × 2, 0.01 × 3 and minority 0.03, 0.02 × 2, 0.01 × 3, 0.00.", "The band gap is direct, at the zone-boundary point k = (0.5, 0, 0.5). Both edges of the gap belong to the majority spin. Here k is in the reciprocal axes of the conventional cell."]}, "run_times": {"relaxation_and_ground_state": ["The learned potential PET-MAD, first guess at the structure, which DFT may not use (10 atoms): 13 s on 4 vCPUs (AMD EPYC).", "r²SCAN+U single point, with its SCF unconverged (10 atoms, 25 k-points, spin-polarised): 1.7 min on 4 vCPUs (Intel Xeon).", "r²SCAN+U single point, 3 runs (spin-polarised): from 13 s (20 atoms, 16 k-points, light settings) to 22 s (10 atoms, 25 k-points) on 16 vCPUs, summing to 50 s.", "r²SCAN+U single point, 7 runs: from 8 s (10 atoms, 25 k-points, spin-polarised, light settings) to 25 s (20 atoms, 16 k-points, spin-polarised, light settings) on 4 vCPUs, summing to 1.9 min.", "r²SCAN+U search for the lowest filling of the orbitals, 2 runs (10 atoms, 2×2×2 k-mesh, spin-polarised, light settings): 13 s to 2.1 min each on 4 vCPUs (Intel Xeon).", "r²SCAN+U relaxation, 3 runs (spin-polarised): from 41 s (10 atoms, 128 k-points, 2 steps) to 49 s (20 atoms, 64 k-points, 2 steps) on 16 vCPUs, summing to 2.2 min.", "r²SCAN+U single point with band energies, 2 runs (10 atoms, 128 k-points, spin-polarised): 13 s (bands at 39 k-points) and 30 s (bands at 50 k-points) on 16 vCPUs (AMD EPYC).", "Together these used 84 vCPU-minutes."]}}